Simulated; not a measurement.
{"formula": "Ho(SeO3)Cl", "space_group": "Pnma", "property": "orbital make-up of the electronic states", "method": {"name": "r²SCAN, with Löwdin's projections of the states", "program": "our DFT code", "known_error": "In our tests on 61 crystals, our DFT code and VASP agreed within 0.05 eV on a centre and 1 point on a share nine times in ten, but another choice of orbitals often changes a share by 10 to 60% of itself, and typically moves a centre by 0.1 eV, or by 0.3 for an early metal's d and 0.7 for a metal's p."}, "notes": ["Our DFT code projects the states on free atoms' orbitals, made orthogonal by Löwdin's method, and our own script averages over energy, so counts and shares are approximate.", "A shell's centre is the mean energy of the middle 80% of its filled states, over all its element's atoms, and its marks are the means around their 10% and 90% points. Its count includes its share of the bonds, so a formally empty shell has one too.", "What a shell has below the lowest energy that is counted, as in the 2s bands of N, O and F, is left out, so its count can be short.", "Energies are from the valence-band top, and states are counted down to −12 eV. A shell may have gaps between its marks, so its centre is a mean and needn't be a level. Weight in a distant band can pull a mark far out, and the centre too.", "The shares of the highest filled and the lowest empty state are means over any states that are degenerate with them. Those within 0.3 eV can differ, since a flatter band nearby can outweigh that state.", "The rest of the states lies in shells that aren't named, such as most elements' outer s, or in no orbital, as between the atoms. Most metals' empty p shells aren't projected on, so their neighbours' counts and shares take in part of that weight.", "The d shell of Ho is wide enough to take in part of the neighbours' states, so its weight in the filled states can be too high.", "These states are calculated without spin–orbit coupling, which would split Se 4p.", "The remaining notes are on the crystal's structure and ground state.", "Ho is calculated as trivalent, with its 4f electrons held in the core, so their moment and levels are left out. Its PAW file is pslibrary's, regenerated with an added f projector that was set by agreement with VASP.", "The gap in r²SCAN is usually too narrow, but the 4f levels that are left out, above all Pr's and Tb's, can really lie inside a wide gap, and make the real one narrower still."], "values": {"filled_shells": {"Ho 5d": {"electrons_per_atom": 1.2, "centre_eV": -2.69, "lower_mark_eV": -5.9, "upper_mark_eV": -1.0}, "Se 4p": {"electrons_per_atom": 2.1, "centre_eV": -4.56, "lower_mark_eV": -5.7, "upper_mark_eV": -0.9}, "Cl 3p": {"electrons_per_atom": 5.5, "centre_eV": -1.15, "lower_mark_eV": -2.3, "upper_mark_eV": -0.4}, "O 2p": {"electrons_per_atom": 4.9, "centre_eV": -2.41, "lower_mark_eV": -5.7, "upper_mark_eV": -0.5}}, "shares_within_0.3_eV_of_the_valence_band_top_percent": {"O 2p": 53, "Cl 3p": 26, "Se 4p": 9, "Ho 5d": 2, "the rest": 10}, "shares_within_0.3_eV_of_the_conduction_band_bottom_percent": {"Se 4p": 53, "O 2p": 19, "Ho 5d": 12, "Cl 3p": 1, "the rest": 16}, "shares_of_the_highest_filled_state_percent": {"O 2p": 59, "Cl 3p": 19, "Se 4p": 10, "Ho 5d": 2, "the rest": 9}, "shares_of_the_lowest_empty_state_percent": {"Se 4p": 55, "O 2p": 18, "Ho 5d": 9, "the rest": 17}}, "structure": {"cell": {"a": 7.267, "b": 6.902, "c": 8.751}, "sites": [["Ho", "4c", 0.1023, 0.25, 0.0386], ["Se", "4c", 0.211, 0.25, 0.6327], ["Cl", "4c", 0.4344, 0.25, 0.1851], ["O", "4c", 0.2502, 0.25, 0.821], ["O", "8d", 0.1402, 0.5725, 0.0692]], "relaxed_in": "r²SCAN", "starting_structure": "a measured one from the Crystallography Open Database"}, "ground_state": {"method": "r²SCAN", "program": "our DFT code", "energy_above_hull_meV_per_atom": 0, "magnetic_order_without_4f_moments": "none"}, "run_times": {"this_property": ["Our DFT code, r²SCAN single point with density of states (24 atoms, 48 k-points, 448-point k-mesh for the density of states): 43 s on 16 vCPUs (AMD EPYC)."]}}